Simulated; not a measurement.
{"series": "Ions by the loss of I from CCl2IX, in the gas", "what_changes": "the ligand X", "about": "These values are gathered from the members' own records, and the series may have further members that aren't given here. A pair of members is compared in the methods that have both. The methods disagree on it if two put it in opposite orders, each by more than any stated margin, and it's otherwise too close to tell if one is within that margin. Signs are counted likewise. A percentage is null where the mean size is within the margin. Agreement between methods doesn't show that they're right.", "quantities": [{"quantity": "the threshold at 0 K of dissociative attachment, with the electron on what is lost, in eV", "methods_and_checks": ["A threshold is the least energy that an electron has to bring for the parts at rest, with no barrier or resonance calculated, and a negative one means that the step gives out energy. Single points in PySCF, in a triple-zeta basis with diffuse functions (quadruple zeta for CCSD(T)), on ωB97X-D3(BJ) structures, with a shared spin–orbit shift and, unless the value is vertical, zero-point energy. A member may never have been made. Each ion has the lowest form that any start reached. Other isomers weren't searched for, and may lie lower. Thresholds of attachment aren't checked against measurements."], "members": [{"member": "e⁻ + CHCl2I → CHCl2 + I⁻ (X = H)", "ωB97M-V": -1.13, "PBE0-D3(BJ)": -1.17, "r²SCAN-D4": -1.32, "B2GP-PLYP-D3(BJ)": -1.08, "CCSD(T)": -1.08}, {"member": "e⁻ + CFCl2I → CFCl2 + I⁻ (X = F)", "ωB97M-V": -1.11, "PBE0-D3(BJ)": -1.19, "r²SCAN-D4": -1.31, "B2GP-PLYP-D3(BJ)": -1.1, "CCSD(T)": -1.08}, {"member": "e⁻ + CCl2BrI → CCl2Br + I⁻ (X = Br)", "ωB97M-V": -1.35, "PBE0-D3(BJ)": -1.44, "r²SCAN-D4": -1.58, "B2GP-PLYP-D3(BJ)": -1.28, "CCSD(T)": -1.3}], "agreement": {"margin": 0.05, "all methods": {"on_each_member's_sign": {"agree": 3, "disagree": 0}, "on_each_pair's_order": {"agree": 2, "disagree": 0, "too_close_to_tell": 1}}, "PBE0-D3(BJ) against ωB97M-V": {"on_each_member's_sign": {"agree": 3, "disagree": 0}, "on_each_pair's_order": {"agree": 2, "disagree": 0, "too_close_to_tell": 1}, "mean_difference": -0.07, "mean_absolute_difference_as_percent_of_the_mean_size": 5.8, "mean_absolute_difference_in_changes_between_members_as_percent_of_their_mean_size": 20.8}, "r²SCAN-D4 against ωB97M-V": {"on_each_member's_sign": {"agree": 3, "disagree": 0}, "on_each_pair's_order": {"agree": 2, "disagree": 0, "too_close_to_tell": 1}, "mean_difference": -0.207, "mean_absolute_difference_as_percent_of_the_mean_size": 17.3, "mean_absolute_difference_in_changes_between_members_as_percent_of_their_mean_size": 16.7}, "B2GP-PLYP-D3(BJ) against ωB97M-V": {"on_each_member's_sign": {"agree": 3, "disagree": 0}, "on_each_pair's_order": {"agree": 2, "disagree": 0, "too_close_to_tell": 1}, "mean_difference": 0.0433, "mean_absolute_difference_as_percent_of_the_mean_size": 3.6, "mean_absolute_difference_in_changes_between_members_as_percent_of_their_mean_size": 25.0}, "CCSD(T) against ωB97M-V": {"on_each_member's_sign": {"agree": 3, "disagree": 0}, "on_each_pair's_order": {"agree": 2, "disagree": 0, "too_close_to_tell": 1}, "mean_difference": 0.0433, "mean_absolute_difference_as_percent_of_the_mean_size": 3.6, "mean_absolute_difference_in_changes_between_members_as_percent_of_their_mean_size": 8.3}}}, {"quantity": "the threshold at 0 K of dissociative ionisation, in eV", "methods_and_checks": ["A threshold is the least energy that an electron has to bring for the parts at rest, with no barrier or resonance calculated, and a negative one means that the step gives out energy. Single points in PySCF, in a triple-zeta basis with diffuse functions (quadruple zeta for CCSD(T)), on ωB97X-D3(BJ) structures, with a shared spin–orbit shift and, unless the value is vertical, zero-point energy. A member may never have been made. Each ion has the lowest form that any start reached. Other isomers weren't searched for, and may lie lower. The check that follows covers only the members that are marked as within it. On 16 measured thresholds of dissociative ionisation (of halomethanes, three hydrides and three carbonyls), ωB97M-V is off by a mean of 0.25 eV (2.1%), which passes the limit of 3% that was set beforehand, as do its trends."], "members": [{"member": "e⁻ + CFCl2I → CFCl2⁺ + I + 2 e⁻ (X = F)", "note": "It's within the check.", "ωB97M-V": 9.91, "PBE0-D3(BJ)": 10.0, "r²SCAN-D4": 9.92, "B2GP-PLYP-D3(BJ)": 9.99, "CCSD(T)": 10.06}, {"member": "e⁻ + CCl2BrI → CCl2Br⁺ + I + 2 e⁻ (X = Br)", "note": "It's within the check.", "ωB97M-V": 9.48, "PBE0-D3(BJ)": 9.51, "r²SCAN-D4": 9.37, "B2GP-PLYP-D3(BJ)": 9.54, "CCSD(T)": 9.62}], "agreement": {"margin": 0.05, "all methods": {"on_each_member's_sign": {"agree": 2, "disagree": 0}, "on_each_pair's_order": {"agree": 1, "disagree": 0}}, "PBE0-D3(BJ) against ωB97M-V": {"on_each_member's_sign": {"agree": 2, "disagree": 0}, "on_each_pair's_order": {"agree": 1, "disagree": 0}, "mean_difference": 0.06, "mean_absolute_difference_as_percent_of_the_mean_size": 0.6, "mean_absolute_difference_in_changes_between_members_as_percent_of_their_mean_size": 14.0}, "r²SCAN-D4 against ωB97M-V": {"on_each_member's_sign": {"agree": 2, "disagree": 0}, "on_each_pair's_order": {"agree": 1, "disagree": 0}, "mean_difference": -0.05, "mean_absolute_difference_as_percent_of_the_mean_size": 0.6, "mean_absolute_difference_in_changes_between_members_as_percent_of_their_mean_size": 27.9}, "B2GP-PLYP-D3(BJ) against ωB97M-V": {"on_each_member's_sign": {"agree": 2, "disagree": 0}, "on_each_pair's_order": {"agree": 1, "disagree": 0}, "mean_difference": 0.07, "mean_absolute_difference_as_percent_of_the_mean_size": 0.7, "mean_absolute_difference_in_changes_between_members_as_percent_of_their_mean_size": 4.7}, "CCSD(T) against ωB97M-V": {"on_each_member's_sign": {"agree": 2, "disagree": 0}, "on_each_pair's_order": {"agree": 1, "disagree": 0}, "mean_difference": 0.145, "mean_absolute_difference_as_percent_of_the_mean_size": 1.5, "mean_absolute_difference_in_changes_between_members_as_percent_of_their_mean_size": 2.3}}}, {"quantity": "the threshold at 0 K of dissociative attachment, with the electron on what remains, in eV", "methods_and_checks": ["A threshold is the least energy that an electron has to bring for the parts at rest, with no barrier or resonance calculated, and a negative one means that the step gives out energy. Single points in PySCF, in a triple-zeta basis with diffuse functions (quadruple zeta for CCSD(T)), on ωB97X-D3(BJ) structures, with a shared spin–orbit shift and, unless the value is vertical, zero-point energy. A member may never have been made. Each ion has the lowest form that any start reached. Other isomers weren't searched for, and may lie lower. Thresholds of attachment aren't checked against measurements."], "members": [{"member": "e⁻ + CFCl2I → CFCl2⁻ + I (X = F)", "ωB97M-V": -0.25, "PBE0-D3(BJ)": -0.06, "r²SCAN-D4": -0.23, "B2GP-PLYP-D3(BJ)": -0.15, "CCSD(T)": -0.23}, {"member": "e⁻ + CCl2BrI → CCl2Br⁻ + I (X = Br)", "ωB97M-V": -0.53, "PBE0-D3(BJ)": -0.41, "r²SCAN-D4": -0.61, "B2GP-PLYP-D3(BJ)": -0.41, "CCSD(T)": -0.55}], "agreement": {"margin": 0.05, "all methods": {"on_each_member's_sign": {"agree": 2, "disagree": 0}, "on_each_pair's_order": {"agree": 1, "disagree": 0}}, "PBE0-D3(BJ) against ωB97M-V": {"on_each_member's_sign": {"agree": 2, "disagree": 0}, "on_each_pair's_order": {"agree": 1, "disagree": 0}, "mean_difference": 0.155, "mean_absolute_difference_as_percent_of_the_mean_size": 39.7, "mean_absolute_difference_in_changes_between_members_as_percent_of_their_mean_size": 25.0}, "r²SCAN-D4 against ωB97M-V": {"on_each_member's_sign": {"agree": 2, "disagree": 0}, "on_each_pair's_order": {"agree": 1, "disagree": 0}, "mean_difference": -0.03, "mean_absolute_difference_as_percent_of_the_mean_size": 12.8, "mean_absolute_difference_in_changes_between_members_as_percent_of_their_mean_size": 35.7}, "B2GP-PLYP-D3(BJ) against ωB97M-V": {"on_each_member's_sign": {"agree": 2, "disagree": 0}, "on_each_pair's_order": {"agree": 1, "disagree": 0}, "mean_difference": 0.11, "mean_absolute_difference_as_percent_of_the_mean_size": 28.2, "mean_absolute_difference_in_changes_between_members_as_percent_of_their_mean_size": 7.1}, "CCSD(T) against ωB97M-V": {"on_each_member's_sign": {"agree": 2, "disagree": 0}, "on_each_pair's_order": {"agree": 1, "disagree": 0}, "mean_difference": 0.0, "mean_absolute_difference_as_percent_of_the_mean_size": 5.1, "mean_absolute_difference_in_changes_between_members_as_percent_of_their_mean_size": 14.3}}}]}